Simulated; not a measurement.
{"formula": "NaB3O5", "space_group": "P2_1/c", "property": "relaxed structure and ground state", "method": {"name": "r²SCAN+D3", "program": "dft", "in_general": "The crystal is relaxed with density functional theory in a plane-wave PAW code, using r²SCAN+D3, with spin. That is r²SCAN, a meta-GGA functional, with the D3(BJ) correction for dispersion forces. DFT starts from a learned potential's guess (PET-MAD or PET-OMat) where that lies near the starting structure, and from the starting structure too where the guess goes far. A few collinear magnetic orders are tried wherever a moment survives, and the relaxation keeps the starting symmetry unless such an order lowers it. All this is at 0 K, for perfectly ordered crystals, without zero-point energy, spin–orbit coupling or a Hubbard U. D3 adds an attraction between pairs of atoms, whose strength goes by their elements and their numbers of neighbours. It is used with Becke–Johnson damping and without its three-body term. D4 has one, but its pair terms differ too, since they depend on charges and have other fitted numbers. In the binding between layers, chains or molecules, that difference outweighed the triples in about half of 38 crystals that we compared. For some elements the pairs' strength can change abruptly with the number of neighbours, which put steps of up to 75 meV per atom in the energies of their measured crystals as we scaled the cells. Such steps turned up with Cr, Mn, Fe, Co, Ni, Ge, Mo, Tc, Ru, Pd, In, Sn, W, Re, Tl and Pb, though seldom with some of them."}, "values": {"volume_Å3_per_atom": 10.88, "density_g_per_cm3": 2.3, "formation_energy_eV_per_atom": -2.565, "band_gap_eV": 6.02, "least_direct_gap_eV": 6.02, "magnetic_order": "none"}, "structure": {"cell": {"a": 8.809, "b": 11.082, "c": 12.035, "beta": 89.89}, "sites": [["Na", "4e", 0.0649, 0.166, 0.2116], ["Na", "4e", 0.3891, 0.0901, 0.0773], ["Na", "4e", 0.4079, 0.6302, 0.0619], ["B", "4e", 0.015, 0.2212, 0.9155], ["B", "4e", 0.1433, 0.6019, 0.4636], ["B", "4e", 0.2065, 0.6184, 0.6637], ["B", "4e", 0.2497, 0.1579, 0.4625], ["B", "4e", 0.2765, 0.1153, 0.6737], ["B", "4e", 0.2935, 0.538, 0.8449], ["B", "4e", 0.3246, 0.5436, 0.3098], ["B", "4e", 0.3605, 0.1667, 0.8585], ["B", "4e", 0.3653, 0.7395, 0.7868], ["O", "4e", 0.0143, 0.6729, 0.4798], ["O", "4e", 0.0587, 0.6773, 0.6754], ["O", "4e", 0.1137, 0.1867, 0.4005], ["O", "4e", 0.1732, 0.5734, 0.3563], ["O", "4e", 0.2252, 0.5182, 0.7449], ["O", "4e", 0.2197, 0.1616, 0.5799], ["O", "4e", 0.2281, 0.5678, 0.5524], ["O", "4e", 0.3036, 0.5033, 0.1944], ["O", "4e", 0.3144, 0.0413, 0.429], ["O", "4e", 0.3036, 0.2008, 0.7565], ["O", "4e", 0.322, 0.713, 0.6816], ["O", "4e", 0.3547, 0.6522, 0.8688], ["O", "4e", 0.3698, 0.2526, 0.443], ["O", "4e", 0.4001, 0.0494, 0.8772], ["O", "4e", 0.4212, 0.6503, 0.3142]], "relaxed_in": "r²SCAN+D3", "starting_structure": "a measured one from the Crystallography Open Database", "before_relaxation": {"space_group": "P2_1/c", "cell": {"a": 8.99, "b": 11.033, "c": 12.107, "beta": 90.5}, "sites": [["Na", "4e", 0.0594, 0.161, 0.2141], ["Na", "4e", 0.3858, 0.0949, 0.0805], ["Na", "4e", 0.3992, 0.63, 0.0638], ["B", "4e", 0.0154, 0.2197, 0.9165], ["B", "4e", 0.1452, 0.6018, 0.4649], ["B", "4e", 0.2049, 0.6195, 0.6643], ["B", "4e", 0.2488, 0.1577, 0.4641], ["B", "4e", 0.2773, 0.1189, 0.6741], ["B", "4e", 0.286, 0.5403, 0.8471], ["B", "4e", 0.3214, 0.5399, 0.3115], ["B", "4e", 0.3603, 0.1726, 0.8572], ["B", "4e", 0.3601, 0.7412, 0.7882], ["O", "4e", 0.0177, 0.6729, 0.4795], ["O", "4e", 0.0598, 0.6797, 0.6742], ["O", "4e", 0.1157, 0.1913, 0.4008], ["O", "4e", 0.1735, 0.5718, 0.3593], ["O", "4e", 0.221, 0.5198, 0.7472], ["O", "4e", 0.2231, 0.1664, 0.5803], ["O", "4e", 0.2273, 0.5677, 0.5546], ["O", "4e", 0.2973, 0.5009, 0.1969], ["O", "4e", 0.3031, 0.0365, 0.4326], ["O", "4e", 0.3084, 0.2056, 0.7545], ["O", "4e", 0.3193, 0.7147, 0.6837], ["O", "4e", 0.3477, 0.6555, 0.8709], ["O", "4e", 0.3723, 0.2457, 0.4408], ["O", "4e", 0.3953, 0.0541, 0.8796], ["O", "4e", 0.4169, 0.6472, 0.3163]]}}, "measured": ["The calculation began from the structure of COD 2107353 (Krogh-Moe, Acta Crystallographica Section B, 1972)."], "notes_on_the_results": {"notes": ["Relaxed NaB₃O₅: space group P2_1/c, 108 atoms in the primitive cell, 10.88 Å³ per atom, 2.30 g/cm³", "Neighbours: Na1 has 7 O at 2.33 to 2.83 Å. Na2 has 6 O at 2.23 to 2.75 Å [1 more O at 3.13 Å]. Na3 has 6 O at 2.31 to 2.64 Å [1 more O at 3.05 Å]. B1, B2, B5, B6, B8 and B9 have 3 O at 1.34 to 1.41 Å. B3, B4 and B7 have 4 O at 1.44 to 1.51 Å. O1, O2, O3, O4, O7, O8, O11, O12 and O15 have 2 B at 1.35 to 1.48 Å (119 to 129° apart) and 1 Na at 2.23 to 2.48 Å. O5, O9 and O14 have 2 B at 1.35 to 1.49 Å (117 to 136° apart) and 2 Na at 2.45 to 2.75 Å. O6 and O10 have 2 B at 1.34 to 1.44 Å (121 to 139° apart) and 1 Na at 2.63 to 2.83 Å. O13 has 2 B at 1.36 and 1.51 Å (122° apart) and 2 Na at 2.38 Å. The shortest Na–B distance is 2.78 Å and Na–Na 3.35 Å.", "Formation energy: −2.565 eV per atom, from bcc Na (space group Im-3m), α-rhombohedral B (space group R-3m) and O₂ molecules.", "Magnetism: no moments survive from a start with parallel spins.", "Band gap (r²SCAN+D3): 6.02 eV, direct, at Γ."]}, "run_times": {"this_calculation": ["The learned potential PET-MAD, first guess at the structure, which DFT may not use (108 atoms): 37 s on 4 vCPUs (Intel Xeon).", "r²SCAN+D3 single point, 2 runs (108 atoms): 45 s (36 k-points) and 48 s (12 k-points, spin-polarised) on 16 vCPUs (AMD EPYC).", "r²SCAN+D3 relaxation (108 atoms, 12 k-points, 6 steps): 1.8 min on 16 vCPUs (AMD EPYC).", "r²SCAN+D3 single point with band energies, 2 runs (108 atoms, 12 k-points): 35 s (bands at 5 k-points) and 3.3 min (bands at 56 k-points) on 16 vCPUs.", "s-dftd3, D3 dispersion energies at several volumes (108 atoms): 1 s on 4 vCPUs (AMD EPYC).", "Together these used 2.0 vCPU-hours."]}}